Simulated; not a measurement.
{"formula": "Sc12RhIn3", "space_group": "P4/mmm", "property": "magnetic ground state among collinear orders", "method": {"name": "r²SCAN", "program": "dft", "known_error": "On metals with no moment on V to Ni or in an f shell in our tests, it told rightly whether a magnet has a net moment or is an antiferromagnet in 4 of 7, gave moments to 7 of 18 that have no magnetic order, and made weak magnets' moments several times too large. Its competing phases and elements may have used any of our builds. Put on one zero, their energies agreed within 0.13 meV per atom in nine of ten, but about one magnetic run in fifty ended in another state."}, "notes": ["The moments are spins alone, and a site's is that within a sphere whose radius is about 0.4 of its atom's shortest bond.", "A label such as Sc1 counts that element's sites, in the structure's order.", "The polarisation is averaged over about 0.1 eV.", "r²SCAN can give a metal moments that are too large, or that the real one lacks, and can choose the wrong order."], "caution": "Some of these results are doubtful; see the notes after them.", "values": {"magnetic_order": "ferromagnetic", "kind_of_order_is_decided_in_this_method": false, "net_moment_μB_per_formula_unit": 5.75, "magnetisation_T": 0.19, "site_moments_μB": {"Sc1": 0.21, "Sc2": 0.51, "Sc3": 0.43, "Sc4": 0.19, "Sc5": 0.47, "Rh": -0.08, "In1": -0.07, "In2": -0.05}, "spin_polarisation_at_fermi_level_percent": 46, "list_of_orders": [{"order": "parallel spins", "energy_meV_per_magnetic_atom": 0}, {"order": "spins opposed in all of the Sc1–Sc3 pairs at 4.09 Å, none of the Sc2–Sc3 pairs at 4.48 Å and all of the Sc1–Sc5 pairs at 6.73 Å (0.4 μB on only 2/3 of the Sc)", "energy_meV_per_magnetic_atom": 2.3}, {"order": "parallel spins (0.5 μB on only 7/12 of the Sc)", "energy_meV_per_magnetic_atom": 4.5}]}, "structure": {"cell": {"a": 4.569, "c": 17.143}, "sites": [["Sc", "1a", 0, 0, 0], ["Sc", "1b", 0, 0, 0.5], ["Sc", "2g", 0, 0, 0.2384], ["Sc", "4i", 0, 0.5, 0.1061], ["Sc", "4i", 0, 0.5, 0.3694], ["Rh", "1c", 0.5, 0.5, 0], ["In", "1d", 0.5, 0.5, 0.5], ["In", "2h", 0.5, 0.5, 0.2398]], "relaxed_in": "r²SCAN", "starting_structure": "a calculated one from the Alexandria database"}, "ground_state": {"method": "r²SCAN", "program": "dft", "energy_above_hull_meV_per_atom": 80}, "notes_on_the_results": {"notes": ["By their coarse meshes of k-points, the list's energies can be several meV off.", "The magnetic order is undecided, since the lowest states are too close to rank with confidence. One of them has a net moment of 3.4 μB per formula unit, and the values are for another.", "This is the lowest state found from 70 collinear starts. The list's distances and energies, per magnetic atom, are from rougher runs with fewer k-points, on the structure relaxed from parallel spins. With the two compared states relaxed and with the full k-points, the best other state lies 2.6 meV per magnetic atom higher. The list leaves out further states, from +5.5 up. The atoms that count as magnetic here are 7/12 of the Sc."]}}